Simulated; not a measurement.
{"series": "The ions of RuHₙ, in the gas", "what_changes": "the number of H ligands, n", "about": "These values are gathered from the members' own records, and the series may have further members that aren't given here. A pair of members is compared in the methods that have both. The methods disagree on it if two put it in opposite orders, each by more than any stated margin, and it's otherwise too close to tell if one is within that margin. Signs are counted likewise. A percentage is null where the mean size is within the margin. Agreement between methods doesn't show that they're right.", "quantities": [{"quantity": "the vertical ionisation energy, in eV", "methods_and_checks": ["Single points in PySCF, in a triple-zeta basis with diffuse functions (quadruple zeta for CCSD(T)), on ωB97X-D3(BJ) structures, with a shared spin–orbit shift and, unless the value is vertical, zero-point energy. A member may never have been made. The check that follows covers only the members that are marked as within it. On 24 measured vertical ionisation energies of transition metals' compounds (d⁰ and d¹⁰ halides and oxides, metallocenes and two carbonyls), ωB97M-V is off by a mean of 0.22 eV (2.3%), which passes the limit of 5% that was set beforehand, as do its trends."], "members": [{"member": "RuH", "note": "The lowest state of RuH⁺ at the neutral's structure differs from the neutral's by more than one electron's orbital, so a spectrum's first strong band may be another's.", "ωB97M-V": 8.24, "PBE0-D3(BJ)": 8.27, "r²SCAN-D4": 8.33, "B2GP-PLYP-D3(BJ)": 8.2, "CCSD(T)": 8.16}, {"member": "RuH2", "ωB97M-V": 8.36, "PBE0-D3(BJ)": 8.32, "r²SCAN-D4": 8.37, "B2GP-PLYP-D3(BJ)": 8.35, "CCSD(T)": 8.29}, {"member": "RuH3", "ωB97M-V": 8.92, "PBE0-D3(BJ)": 8.84, "r²SCAN-D4": 8.85, "B2GP-PLYP-D3(BJ)": 8.89, "CCSD(T)": 8.86}, {"member": "RuH4", "ωB97M-V": 8.74, "PBE0-D3(BJ)": 8.69, "r²SCAN-D4": 8.71, "B2GP-PLYP-D3(BJ)": 8.8, "CCSD(T)": 8.81}], "agreement": {"margin": 0.05, "all methods": {"on_each_member's_sign": {"agree": 4, "disagree": 0}, "on_each_pair's_order": {"agree": 4, "disagree": 0, "too_close_to_tell": 2}}, "PBE0-D3(BJ) against ωB97M-V": {"on_each_member's_sign": {"agree": 4, "disagree": 0}, "on_each_pair's_order": {"agree": 5, "disagree": 0, "too_close_to_tell": 1}, "mean_difference": -0.035, "mean_absolute_difference_as_percent_of_the_mean_size": 0.6, "mean_absolute_difference_in_changes_between_members_as_percent_of_their_mean_size": 14.0}, "r²SCAN-D4 against ωB97M-V": {"on_each_member's_sign": {"agree": 4, "disagree": 0}, "on_each_pair's_order": {"agree": 5, "disagree": 0, "too_close_to_tell": 1}, "mean_difference": 0.0, "mean_absolute_difference_as_percent_of_the_mean_size": 0.6, "mean_absolute_difference_in_changes_between_members_as_percent_of_their_mean_size": 21.5}, "B2GP-PLYP-D3(BJ) against ωB97M-V": {"on_each_member's_sign": {"agree": 4, "disagree": 0}, "on_each_pair's_order": {"agree": 6, "disagree": 0}, "mean_difference": -0.005, "mean_absolute_difference_as_percent_of_the_mean_size": 0.4, "mean_absolute_difference_in_changes_between_members_as_percent_of_their_mean_size": 13.2}, "CCSD(T) against ωB97M-V": {"on_each_member's_sign": {"agree": 4, "disagree": 0}, "on_each_pair's_order": {"agree": 5, "disagree": 0, "too_close_to_tell": 1}, "mean_difference": -0.035, "mean_absolute_difference_as_percent_of_the_mean_size": 0.8, "mean_absolute_difference_in_changes_between_members_as_percent_of_their_mean_size": 19.0}}}, {"quantity": "the adiabatic ionisation energy, in eV", "methods_and_checks": ["Single points in PySCF, in a triple-zeta basis with diffuse functions (quadruple zeta for CCSD(T)), on ωB97X-D3(BJ) structures, with a shared spin–orbit shift and, unless the value is vertical, zero-point energy. A member may never have been made. Each ion has the lowest form that any start reached. Other isomers weren't searched for, and may lie lower. The check that follows covers only the members that are marked as within it. On 23 measured adiabatic ionisation energies of transition metals' compounds (small oxides, carbonyls, Cp compounds and three monofluorides), ωB97M-V is off by a mean of 0.22 eV (2.9%), which passes the limit of 5% that was set beforehand, as do its trends."], "members": [{"member": "RuH", "note": "The methods disagree on the spin of RuH⁺: the triplet is lower in ωB97M-V, by up to 0.20 eV. The relaxed RuH⁺ is taken as the quintet in every method.", "ωB97M-V": 8.23, "PBE0-D3(BJ)": 8.27, "r²SCAN-D4": 8.33, "B2GP-PLYP-D3(BJ)": 8.19, "CCSD(T)": 8.15}, {"member": "RuH2", "note": "RuH2⁺ has 1 new H–H contact at a bonding distance (0.82 Å). So this value isn't comparable with an intact ion's.", "ωB97M-V": 7.32, "PBE0-D3(BJ)": 7.45, "r²SCAN-D4": 7.69, "B2GP-PLYP-D3(BJ)": 7.34, "CCSD(T)": 7.42}, {"member": "RuH3", "note": "RuH3⁺ has 1 new H–H contact at a bonding distance (0.88 Å). So this value isn't comparable with an intact ion's.", "ωB97M-V": 7.67, "PBE0-D3(BJ)": 7.73, "r²SCAN-D4": 7.98, "B2GP-PLYP-D3(BJ)": 7.74, "CCSD(T)": 7.8}, {"member": "RuH4", "note": "RuH4⁺ has 2 new H–H contacts at a bonding distance (0.90 Å). So this value isn't comparable with an intact ion's.", "ωB97M-V": 7.77, "PBE0-D3(BJ)": 7.88, "r²SCAN-D4": 8.16, "B2GP-PLYP-D3(BJ)": 8.02, "CCSD(T)": 8.1}], "agreement": {"margin": 0.05, "all methods": {"on_each_member's_sign": {"agree": 4, "disagree": 0}, "on_each_pair's_order": {"agree": 5, "disagree": 0, "too_close_to_tell": 1}}, "PBE0-D3(BJ) against ωB97M-V": {"on_each_member's_sign": {"agree": 4, "disagree": 0}, "on_each_pair's_order": {"agree": 6, "disagree": 0}, "mean_difference": 0.085, "mean_absolute_difference_as_percent_of_the_mean_size": 1.1, "mean_absolute_difference_in_changes_between_members_as_percent_of_their_mean_size": 11.3}, "r²SCAN-D4 against ωB97M-V": {"on_each_member's_sign": {"agree": 4, "disagree": 0}, "on_each_pair's_order": {"agree": 6, "disagree": 0}, "mean_difference": 0.293, "mean_absolute_difference_as_percent_of_the_mean_size": 3.8, "mean_absolute_difference_in_changes_between_members_as_percent_of_their_mean_size": 32.9}, "B2GP-PLYP-D3(BJ) against ωB97M-V": {"on_each_member's_sign": {"agree": 4, "disagree": 0}, "on_each_pair's_order": {"agree": 6, "disagree": 0}, "mean_difference": 0.075, "mean_absolute_difference_as_percent_of_the_mean_size": 1.2, "mean_absolute_difference_in_changes_between_members_as_percent_of_their_mean_size": 32.5}, "CCSD(T) against ωB97M-V": {"on_each_member's_sign": {"agree": 4, "disagree": 0}, "on_each_pair's_order": {"agree": 5, "disagree": 0, "too_close_to_tell": 1}, "mean_difference": 0.12, "mean_absolute_difference_as_percent_of_the_mean_size": 2.1, "mean_absolute_difference_in_changes_between_members_as_percent_of_their_mean_size": 44.5}}}, {"quantity": "the adiabatic electron affinity, in eV", "methods_and_checks": ["Single points in PySCF, in a triple-zeta basis with diffuse functions (quadruple zeta for CCSD(T)), on ωB97X-D3(BJ) structures, with a shared spin–orbit shift and, unless the value is vertical, zero-point energy. A member may never have been made. Each ion has the lowest form that any start reached. Other isomers weren't searched for, and may lie lower. The check that follows covers only the members that are marked as within it. On 36 measured adiabatic electron affinities of transition metals' compounds (mostly oxides and carbonyls, with only two halides), ωB97M-V is off by a mean of 0.20 eV (9.8%), which passes the limit of 12% that was set beforehand, as do its trends."], "members": [{"member": "RuH", "note": "In ωB97M-V, RuH⁻ is a mixture of spins (⟨S²⟩ is 2.32, against 2.00 for a pure triplet), and no energy is corrected for that.", "ωB97M-V": 0.66, "PBE0-D3(BJ)": 0.6, "r²SCAN-D4": 0.71, "B2GP-PLYP-D3(BJ)": 0.51, "CCSD(T)": 0.74}, {"member": "RuH2", "ωB97M-V": 1.06, "PBE0-D3(BJ)": 0.87, "r²SCAN-D4": 0.85, "B2GP-PLYP-D3(BJ)": 0.98, "CCSD(T)": 1.07}, {"member": "RuH3", "note": "The triplet of RuH3⁻ lies too close to its singlet to be sure of its spin.", "ωB97M-V": 1.04, "PBE0-D3(BJ)": 0.93, "r²SCAN-D4": 1.0, "B2GP-PLYP-D3(BJ)": 1.0, "CCSD(T)": 1.1}, {"member": "RuH4", "ωB97M-V": 0.87, "PBE0-D3(BJ)": 0.81, "r²SCAN-D4": 0.88, "B2GP-PLYP-D3(BJ)": 0.66, "CCSD(T)": 0.76}], "agreement": {"margin": 0.05, "all methods": {"on_each_member's_sign": {"agree": 4, "disagree": 0}, "on_each_pair's_order": {"agree": 3, "disagree": 0, "too_close_to_tell": 3}}, "PBE0-D3(BJ) against ωB97M-V": {"on_each_member's_sign": {"agree": 4, "disagree": 0}, "on_each_pair's_order": {"agree": 5, "disagree": 0, "too_close_to_tell": 1}, "mean_difference": -0.105, "mean_absolute_difference_as_percent_of_the_mean_size": 11.6, "mean_absolute_difference_in_changes_between_members_as_percent_of_their_mean_size": 32.1}, "r²SCAN-D4 against ωB97M-V": {"on_each_member's_sign": {"agree": 4, "disagree": 0}, "on_each_pair's_order": {"agree": 4, "disagree": 0, "too_close_to_tell": 2}, "mean_difference": -0.0475, "mean_absolute_difference_as_percent_of_the_mean_size": 8.5, "mean_absolute_difference_in_changes_between_members_as_percent_of_their_mean_size": 60.6}, "B2GP-PLYP-D3(BJ) against ωB97M-V": {"on_each_member's_sign": {"agree": 4, "disagree": 0}, "on_each_pair's_order": {"agree": 5, "disagree": 0, "too_close_to_tell": 1}, "mean_difference": -0.12, "mean_absolute_difference_as_percent_of_the_mean_size": 13.2, "mean_absolute_difference_in_changes_between_members_as_percent_of_their_mean_size": 42.3}, "CCSD(T) against ωB97M-V": {"on_each_member's_sign": {"agree": 4, "disagree": 0}, "on_each_pair's_order": {"agree": 4, "disagree": 0, "too_close_to_tell": 2}, "mean_difference": 0.01, "mean_absolute_difference_as_percent_of_the_mean_size": 7.2, "mean_absolute_difference_in_changes_between_members_as_percent_of_their_mean_size": 45.3}}}, {"quantity": "the peak of the total cross section for ionisation by electrons, in Å²", "methods_and_checks": ["The binary-encounter-Bethe (BEB) model, on PySCF's Hartree–Fock orbitals with its threshold moved to DFT's ionisation energy, or on G₀W₀'s levels from ωB97X-D3(BJ). Both have core potentials beyond Ne. On 1 measured peak cross section of a transition metal's compound, BEB on Hartree–Fock's levels is off by 0.30 Å² (2.0%), but that is too few to judge."], "members": [{"member": "RuH", "BEB on Hartree–Fock's levels": 6.95, "BEB on G₀W₀'s levels": 8.12}, {"member": "RuH2", "BEB on Hartree–Fock's levels": 7.44, "BEB on G₀W₀'s levels": 8.46}, {"member": "RuH3", "BEB on Hartree–Fock's levels": 7.29, "BEB on G₀W₀'s levels": 8.27}, {"member": "RuH4", "BEB on Hartree–Fock's levels": 8.57, "BEB on G₀W₀'s levels": 9.02}], "agreement": {"BEB on G₀W₀'s levels against BEB on Hartree–Fock's levels": {"on_each_member's_sign": {"agree": 4, "disagree": 0}, "on_each_pair's_order": {"agree": 6, "disagree": 0}, "mean_difference": 0.905, "mean_absolute_difference_as_percent_of_the_mean_size": 12.0, "mean_absolute_difference_in_changes_between_members_as_percent_of_their_mean_size": 43.9}}}, {"quantity": "the mean static electronic polarisability, in Å³", "methods_and_checks": ["ωB97M-V without its VV10 term, in PySCF, with all electrons in x2c-TZVPPall and diffuse functions. The polarisability is the electronic part alone, from the dipole in small static fields. The check that follows covers only the members that are marked as within it. On 16 measured polarisabilities (of hydrides, halides, three metallocenes and OsO4), ωB97M-V is off by a mean of 0.31 Å³ (3.6%), which passes the limit of 6% that was set beforehand, as do its trends."], "members": [{"member": "RuH", "ωB97M-V": 7.02}, {"member": "RuH2", "ωB97M-V": 6.13}, {"member": "RuH3", "ωB97M-V": 6.18}, {"member": "RuH4", "ωB97M-V": 6.0}]}]}